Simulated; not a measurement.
{"formula": "CrZn12", "space_group": "I4/mmm", "property": "magnetocrystalline anisotropy and orbital moments", "method": {"name": "r²SCAN with spin–orbit coupling, in the projected form, by second variation, summed by tetrahedra", "program": "dft", "known_error": "On 20 ferromagnetic metals in our tests, given their measured structures and orders, it had the measured easy direction for 16 and the anisotropy constant within a factor of two for 10, but another order can reverse its sign. r²SCAN has no unique form for spins that can tilt. On 60 random magnets with small cells, in the DFT code but with smearing, older PAW data and coarser k-meshes, the spin–orbit part in its multicollinear form, which we trust less, differed from the projected form's by a median of 21%, and had the other sign for 6. In the projected form, second variation came within 10% of self-consistent runs for 56 of the 58 of those that had both."}, "notes": ["The anisotropy is for 0 K, and includes the dipolar energy. We haven't tested the orbital moments against measurements.", "An element's sites are numbered as they come in the structure.", "The remaining notes are on the crystal's structure and ground state.", "r²SCAN puts the magnetic metals Cr, Fe and Co too low in energy beside many of their compounds, so one that has been made can seem unstable, most of all where that element is among its competing phases.", "r²SCAN can give a metal moments that are too large, or that the real one lacks, and can choose the wrong order."], "caution": "Some of these results are doubtful; see the notes after them.", "structure": {"cell": {"a": 8.636, "c": 5.065}, "sites": [["Cr", "2a", 0, 0, 0], ["Zn", "8f", 0.25, 0.25, 0.25], ["Zn", "8i", 0.349, 0, 0], ["Zn", "8j", 0.2859, 0.5, 0]], "relaxed_in": "r²SCAN", "starting_structure": "a guess, made by putting other elements into another crystal's structure, and relaxing or resizing it with learned potentials"}, "values": {"anisotropy_constant_MJ_per_m3": -0.0003, "anisotropy_energy_meV_per_magnetic_atom": -0.0003, "easy_plane_at_right_angles_to": "c", "direction_is_clear_of_the_k_point_error": false, "spin_magnetisation_T": 0.19, "orbital_moments_μB": {"spins along c": {"Cr": -0.016}, "spins along a": {"Cr": -0.016}}}, "ground_state": {"method": "r²SCAN", "program": "dft", "energy_above_hull_meV_per_atom": 64, "magnetic_order": "ferromagnetic"}, "notes_on_the_results": {"notes": ["Spin–orbit coupling is added to the collinear state by second variation. In r²SCAN the spin moments within atomic spheres are Cr 3.85, Zn1 −0.03, Zn2 −0.04, Zn3 −0.04 μB.", "The spins come out lying in the plane at right angles to c. Along c they cost 0.0003 meV per magnetic atom more, so K = −0.0003 MJ/m³, to within about 0.0021 from the k-points and how they are summed. K is too near its error, so which direction is easier isn't settled.", "In meV per magnetic atom, the energy along a less that along c is made of −0.0123 from spin–orbit coupling in second variation with smearing, +0.0007 from removing the smearing and +0.0113 from the dipolar fields between the atoms (without a sample's shape). Half the change in each element's spin–orbit energy is Cr −0.0027, Zn −0.0095. That splits what two elements cause together equally between them, and would add up to the first part if second order were exact.", "Orbital moments are means over a site's atoms, projected on orthogonalised (Löwdin) atomic orbitals, in second variation, and positive where parallel to the atom's spin.", "The anisotropy field 2|K|/M would be 0.0036 T, but no field, magnetic hardness or energy product is given as a value, since K's sign isn't settled.", "The dipolar part is summed over the spin density of the run without spin–orbit coupling. It leaves out each atom's field on itself, taking an atom to be all the points that lie nearest to it. With touching spheres as the atoms, it would be +0.0119 meV per magnetic atom, in place of +0.0113.", "In its projected form, r²SCAN sees the spin density only along the direction that is being tested, so a tilt of the spins away from that direction has no exchange field.", "The finest k-mesh has 2,880 points. The directions' energies are summed on it by tetrahedra, which have no smearing but converge more slowly with the k-mesh. The density, the spin and orbital moments and the elements' shares have a Gaussian smearing of 0.1 eV. The PAW data and the cutoff, of 528 eV, are the defaults of the DFT code."]}, "run_times": {"this_property": ["r²SCAN single point (13 atoms, 360 k-points, spin-polarised): 26 s on 4 vCPUs (Intel Xeon).", "NumPy and SciPy, dipolar sum over the spin density: 7 s on 4 vCPUs (Intel Xeon).", "r²SCAN single point with force-theorem magnetic anisotropy, continued from the converged state (13 atoms, 360 k-points, 2,880-point k-mesh for the non-self-consistent bands, spin-polarised): 4.4 min on 4 vCPUs (Intel Xeon).", "Together these used 20 vCPU-minutes."]}}